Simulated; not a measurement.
{"subject": "Diffusion of F along the coincidence interface of Rh(111) with Ta-terminated WC-type TaN(0001)", "series": ["Solutes and the host's own atoms diffusing along the coincidence interface of Rh(111) with Ta-terminated WC-type TaN(0001), in which the moving element changes", "Diffusion of F along interfaces of Rh (fcc), in which the liner or cap changes"], "method": "Plane-wave PAW r²SCAN, at a cutoff of 570 eV, with no spin–orbit coupling, zero-point energy, tunnelling or entropy. The periodic cell has 187 sites and one defect, 10.7 Å from its images. Its size is fixed, as are the atoms at its second interface, 13.3 Å away through the Rh and 10.9 Å on the other side. The perfect crystal's cell has 108 sites, and meshes that are about as dense. A learned potential proposed the defect's forms and the hops between them, some of several atoms at once, from 4.5 Å into the Rh, where heights are negative, to 1.0 Å beyond the interface. The guest wasn't tried on the sites of the TaN or inside that, where it may lie lower. An optimiser of ours then relaxed on r²SCAN's forces the forms that might be lowest, and the forms and saddles of the lowest routes, aiming at 0.03 eV/Å, on 4 k-points and with a Gaussian smearing of 0.25 eV. Those runs had no spin. For some lesser hop it found only a path that stays under the route's top, and no saddle. Hops in which atoms pass from site to site in a ring round the cell were left out. Each relaxed hop was traced from end to end, in steps that move no atom by more than about 1 Å, so a short one may have no points but its ends and its top. No frequencies were calculated. Each energy is a single point on 25 k-points, with a search for lower electronic states, extrapolated from a smearing of 0.15 eV. There the program solves a few k-points and interpolates to the rest, and the search's trials take a coarser mesh. The other methods are such single points on r²SCAN's deciding structures, on 25 k-points, scaled to their own volume of Rh: PBEsol (510 eV, lengths × 0.9943) and RPBE (510 eV, lengths × 1.0142). Lengths, charges and moments are r²SCAN's. A route is a chain of hops that carries F on without end, at least partly along the named direction, and its migration barrier is its highest point over that defect's lowest form. A guest and its vacancy or extra atom travel together, within about half the cell's width, so routes on which they part are left out. Each activation energy counts from the lowest state in its own cell, so where the interface binds the mover it can have a higher one than the crystal and still carry more. An activation energy adds the cost of forming that defect from the lowest state of F in the same cell, with the host's atoms taken from or given to the perfect crystal.", "known_errors": "In random cases without a gap, a second search, twice as hard and on another potential, changed the easiest direction's value by 0.03 eV on average (2% of the mean value), and by over 0.1 eV in 4 of 32, and the other direction's by 0.02 eV on average (1% of the mean value), and by over 0.1 eV in 3 of 32. In tests, mostly of metals' grain boundaries, a new search in a cell of about twice the area changed the easiest direction's value by 0.15 eV on average (8% of the mean value), and by over 0.1 eV in 7 of 12, and the other direction's by 0.13 eV on average (6% of the mean value), and by over 0.1 eV in 3 of 11. One ordered boundary or interface at 0 K isn't a real one, which is more disordered and has many routes.", "lab_check": "This sort missed its lab check, of activation energies along wires' interfaces. Differences between liners or caps were off by 0.39 eV, or 128% of their measured size. Real liners and caps are often amorphous, and ours are crystals.", "clean_interface": {"method": "r²SCAN", "surface_cells_of_wire_and_partner": [16, 13], "angle_between_their_shortest_lattice_vectors_deg": 13.9, "wire_strain_percent": 0, "partner_principal_strains_percent": [1.5, 1.5], "wire_thickness_A": 13.3, "partner_thickness_A": 10.9, "wire_atoms_in_a_full_layer": 16, "wire_atoms_added_at_the_interface": 0, "wires_outer_layers": [{"atoms": 16, "spacing_from_the_partners_first_layer_A": 2.23}], "pairs_across_the_interface": {"Rh-N": {"shortest_A": 3.6}, "Rh-Ta": {"shortest_A": 2.46, "within_3.74_A": {"pairs_per_nm2": 54.0, "mean_A": 2.97}}}, "work_of_separation_J_m2": 5.8, "work_of_parting_one_layer_within_the_wire_J_m2": 3.48, "found_by": "learned potentials' searches over translations and the number of the wire's atoms, with the lowest forms relaxed in r²SCAN. The orientation and termination were chosen, and the interface was kept sharp."}, "doubts": ["Some of these results are doubtful; see the notes after them."], "in_the_perfect_crystal": [{"defect": "F on a site", "searched": {"PET-MAD": {"starts": 5, "forms": 1}, "r²SCAN": {"forms": 1}}, "forms": [{"form": "A", "F": {"neighbours_A": {"Rh": [2.3, 2.32, 2.32]}, "next_atom_beyond_those_A": 2.74, "Voronoi_volume_A3": 13.7, "from_the_nearest_Rh_site_A": 0.54, "Bader_charge_e": -0.68}, "over_the_lowest_form_eV": {"r²SCAN": 0.0}}], "lowest_form_over_the_lowest_state_of_F_here_eV": {"r²SCAN": 0.0, "PBEsol": 0.0, "RPBE": 0.0}}, {"defect": "F in place of Rh, with one Rh vacancy", "searched": {"PET-MAD": {"starts": 24, "forms": 8, "paths": 136}, "r²SCAN": {"forms": 1, "paths": 1}}, "forms": [{"form": "A", "F": {"neighbours_A": {"Rh": [2.29, 2.3, 2.31, 2.32]}, "next_atom_beyond_those_A": 3.01, "Voronoi_volume_A3": 16.3, "from_the_nearest_Rh_site_A": 1.34, "Bader_charge_e": -0.68}, "emptiest_Rh_site_before_it_was_emptied": {"neighbours_A": {"Rh": [2.69, 2.69, 2.69, 2.69, 2.69, 2.69, 2.69, 2.69, 2.69, 2.69, 2.69, 2.69]}, "next_atom_beyond_those_A": 3.8, "Voronoi_volume_A3": 13.7}, "nearest_atom_to_that_site_now_A": 1.34, "F_to_that_A": 1.34, "over_the_lowest_form_eV": {"r²SCAN": 0.0}}], "lowest_form_over_the_lowest_state_of_F_here_eV": {"r²SCAN": 0.72, "PBEsol": 0.96, "RPBE": 0.68}, "main_hops": [{"hop": 1, "between_forms": ["A", "A"], "atoms_that_move_A": [["Rh", 2.65], ["F", 1.34]], "F_at_the_top": {"neighbours_A": {"Rh": [2.11, 2.43, 2.5, 2.51, 2.57, 2.66, 2.73, 2.77, 2.79]}, "next_atom_beyond_those_A": 2.96, "Voronoi_volume_A3": 12.9, "Bader_charge_e": -0.69}, "top_over_its_two_ends_eV": {"r²SCAN": [1.91, 1.91]}, "top_over_the_lowest_form_eV": {"r²SCAN": 1.91}}], "lowest_route_in_any_direction": {"hops_in_a_repeat": 2, "repeat_A": 2.69, "highest_hop": 1, "migration_barrier_eV": {"r²SCAN": 1.91, "PBEsol": 2.0, "RPBE": 1.81}}}, {"defect": "F as an interstitial", "searched": {"PET-MAD": {"starts": 23, "forms": 2, "paths": 8}, "r²SCAN": {"forms": 2, "paths": 1}}, "forms": [{"form": "A", "F": {"neighbours_A": {"Rh": [1.99, 1.99, 1.99, 1.99]}, "next_atom_beyond_those_A": 3.15, "Voronoi_volume_A3": 11.0, "Bader_charge_e": -0.65}, "over_the_lowest_form_eV": {"r²SCAN": 0.0}}, {"form": "B", "F": {"neighbours_A": {"Rh": [2.13, 2.14, 2.14, 2.16, 2.16, 2.17]}, "next_atom_beyond_those_A": 3.24, "Voronoi_volume_A3": 9.9, "Bader_charge_e": -0.7}, "over_the_lowest_form_eV": {"r²SCAN": 1.04}}], "lowest_form_over_the_lowest_state_of_F_here_eV": {"r²SCAN": 1.42, "PBEsol": 1.62, "RPBE": 1.52}, "main_hops": [{"hop": 1, "between_forms": ["A", "B"], "atoms_that_move_A": [["F", 1.67]], "F_at_the_top": {"neighbours_A": {"Rh": [2.13, 2.14, 2.14, 2.16, 2.16, 2.17]}, "next_atom_beyond_those_A": 3.24, "Voronoi_volume_A3": 9.9, "Bader_charge_e": -0.7}, "top": "Its higher end, as no barrier was found between the two.", "top_over_its_two_ends_eV": {"r²SCAN": [1.04, 0.0]}, "top_over_the_lowest_form_eV": {"r²SCAN": 1.04}}], "lowest_route_in_any_direction": {"hops_in_a_repeat": 2, "repeat_A": 2.69, "highest_hop": 1, "migration_barrier_eV": {"r²SCAN": 1.04, "PBEsol": 0.84, "RPBE": 0.8}}}], "at_the_interface": [{"defect": "F on a site", "searched": {"PET-MAD": {"starts": 28, "forms": 12}, "r²SCAN": {"forms": 3}}, "forms": [{"form": "A", "F": {"height_A": -0.07, "neighbours_A": {"Ta": [2.04, 2.12, 2.24]}, "next_atom_beyond_those_A": 2.6, "Voronoi_volume_A3": 13.9, "from_the_nearest_Rh_site_A": 1.09, "Bader_charge_e": -0.78}, "over_the_lowest_form_eV": {"r²SCAN": 0.0}}, {"form": "B", "F": {"height_A": -0.88, "neighbours_A": {"Ta": [1.96]}, "next_atom_beyond_those_A": 2.62, "Voronoi_volume_A3": 14.3, "from_the_nearest_Rh_site_A": 0.4, "Bader_charge_e": -0.75}, "over_the_lowest_form_eV": {"r²SCAN": 0.0}}]}, {"defect": "F in place of Rh, with one Rh vacancy", "searched": {"PET-MAD": {"starts": 292, "forms": 311, "paths": 1349}, "r²SCAN": {"forms": 14, "paths": 15, "further_tops_looked_at": 42}}, "forms": [{"form": "A", "F": {"height_A": -0.18, "neighbours_A": {"Ta": [2.1, 2.15, 2.26]}, "next_atom_beyond_those_A": 2.61, "Voronoi_volume_A3": 16.7, "from_the_nearest_Rh_site_A": 1.6, "Bader_charge_e": -0.78}, "emptiest_Rh_site_before_it_was_emptied": {"height_A": -1.13, "neighbours_A": {"Ta": [2.48, 3.06, 3.14], "Rh": [2.61, 2.62, 2.69, 2.7, 2.71, 2.75, 2.76, 2.77, 2.8]}, "next_atom_beyond_those_A": 3.75, "Voronoi_volume_A3": 14.5}, "nearest_atom_to_that_site_now_A": 1.75, "F_to_that_A": 1.75, "over_the_lowest_form_eV": {"r²SCAN": 0.0}}, {"form": "B", "F": {"height_A": -0.14, "neighbours_A": {"Ta": [2.1, 2.16, 2.2]}, "next_atom_beyond_those_A": 2.7, "Voronoi_volume_A3": 16.1, "from_the_nearest_Rh_site_A": 1.56, "Bader_charge_e": -0.78}, "emptiest_Rh_site_before_it_was_emptied": {"height_A": -1.13, "neighbours_A": {"Ta": [2.48, 3.06, 3.14], "Rh": [2.61, 2.62, 2.69, 2.7, 2.71, 2.75, 2.76, 2.77, 2.8]}, "next_atom_beyond_those_A": 3.75, "Voronoi_volume_A3": 14.5}, "nearest_atom_to_that_site_now_A": 1.6, "F_to_that_A": 4.55, "host_atoms_well_off_their_sites": 3, "over_the_lowest_form_eV": {"r²SCAN": 0.71}}, {"form": "C", "F": {"height_A": -0.16, "neighbours_A": {"Ta": [2.05, 2.19, 2.33], "Rh": [2.29]}, "next_atom_beyond_those_A": 2.74, "Voronoi_volume_A3": 16.0, "from_the_nearest_Rh_site_A": 1.44, "Bader_charge_e": -0.78}, "emptiest_Rh_site_before_it_was_emptied": {"height_A": -1.08, "neighbours_A": {"Rh": [2.58, 2.66, 2.66, 2.69, 2.75, 2.75, 2.76, 2.79, 2.88], "Ta": [2.67, 2.69, 3.06]}, "next_atom_beyond_those_A": 3.8, "Voronoi_volume_A3": 14.4}, "nearest_atom_to_that_site_now_A": 2.1, "F_to_that_A": 2.1, "over_the_lowest_form_eV": {"r²SCAN": 1.36}}, {"form": "D", "F": {"height_A": -0.08, "neighbours_A": {"Ta": [2.07, 2.1, 2.32], "Rh": [2.14]}, "next_atom_beyond_those_A": 2.66, "Voronoi_volume_A3": 13.7, "from_the_nearest_Rh_site_A": 1.63, "Bader_charge_e": -0.78}, "emptiest_Rh_site_before_it_was_emptied": {"height_A": -1.13, "neighbours_A": {"Ta": [2.48, 3.06, 3.14], "Rh": [2.61, 2.62, 2.69, 2.7, 2.71, 2.75, 2.76, 2.77, 2.8]}, "next_atom_beyond_those_A": 3.75, "Voronoi_volume_A3": 14.5}, "nearest_atom_to_that_site_now_A": 1.63, "F_to_that_A": 1.63, "host_atoms_well_off_their_sites": 3, "over_the_lowest_form_eV": {"r²SCAN": 1.48}}, {"form": "E", "F": {"height_A": 0.28, "neighbours_A": {"Ta": [2.05, 2.08, 2.13]}, "next_atom_beyond_those_A": 2.82, "Voronoi_volume_A3": 15.4, "from_the_nearest_Rh_site_A": 1.4, "Bader_charge_e": -0.81}, "emptiest_Rh_site_before_it_was_emptied": {"height_A": -1.08, "neighbours_A": {"Rh": [2.58, 2.66, 2.66, 2.69, 2.75, 2.75, 2.76, 2.79, 2.88], "Ta": [2.67, 2.69, 3.06]}, "next_atom_beyond_those_A": 3.8, "Voronoi_volume_A3": 14.4}, "nearest_atom_to_that_site_now_A": 2.24, "F_to_that_A": 2.87, "over_the_lowest_form_eV": {"r²SCAN": 1.61}}], "main_hops": [{"hop": 1, "between_forms": ["C", "E"], "atoms_that_move_A": [["F", 1.72]], "F_at_the_top": {"height_A": -0.38, "neighbours_A": {"Ta": [2.05, 2.34, 2.52], "Rh": [2.56, 2.8, 2.83]}, "next_atom_beyond_those_A": 3.22, "Voronoi_volume_A3": 16.4, "Bader_charge_e": -0.79}, "top_over_its_two_ends_eV": {"r²SCAN": [0.64, 0.4]}, "top_over_the_lowest_form_eV": {"r²SCAN": 2.0}}, {"hop": 2, "between_forms": ["one that isn't listed", "E"], "atoms_that_move_A": [["Rh", 2.67], ["Rh", 0.96]], "Rh_at_the_top": {"height_A": -1.1, "neighbours_A": {"Rh": [2.55, 2.58, 2.6, 2.82, 3.06, 3.13], "Ta": [2.58, 2.8], "F": [2.7]}, "next_atom_beyond_those_A": 3.21, "Voronoi_volume_A3": 17.1, "Bader_charge_e": -0.35}, "top_over_the_lowest_form_eV": {"r²SCAN": 2.09}}, {"hop": 3, "between_forms": ["D", "B"], "atoms_that_move_A": [["Rh", 3.62], ["Rh", 1.55]], "Rh_at_the_top": {"height_A": -1.65, "neighbours_A": {"F": [2.07], "Rh": [2.39, 2.4, 2.47, 2.56, 2.73]}, "next_atom_beyond_those_A": 2.88, "Voronoi_volume_A3": 13.7, "Bader_charge_e": 0.02}, "top_over_its_two_ends_eV": {"r²SCAN": [0.73, 1.49]}, "top_over_the_lowest_form_eV": {"r²SCAN": 2.21}}], "lowest_route_along_[-101]": {"highest_hop": 3, "migration_barrier_eV": {"r²SCAN": 2.21, "PBEsol": 2.52, "RPBE": 2.09}}, "lowest_route_along_[1-21]": {"highest_hop": 3, "migration_barrier_eV": {"r²SCAN": 2.21, "PBEsol": 2.52, "RPBE": 2.09}}}, {"defect": "F as an interstitial", "searched": {"PET-MAD": {"starts": 133, "forms": 42, "paths": 56}, "r²SCAN": {"forms": 7, "paths": 7, "further_tops_looked_at": 4}}, "forms": [{"form": "A", "F": {"height_A": 0.89, "neighbours_A": {"Ta": [2.03, 2.03, 2.03]}, "next_atom_beyond_those_A": 2.47, "Voronoi_volume_A3": 11.2, "Bader_charge_e": -0.8}, "over_the_lowest_form_eV": {"r²SCAN": 0.0}}, {"form": "B", "F": {"height_A": 0.93, "neighbours_A": {"Ta": [2.01, 2.01, 2.02]}, "next_atom_beyond_those_A": 2.41, "Voronoi_volume_A3": 10.9, "Bader_charge_e": -0.8}, "over_the_lowest_form_eV": {"r²SCAN": 0.68}}, {"form": "C", "F": {"height_A": 0.89, "neighbours_A": {"Ta": [2.01, 2.03, 2.03]}, "next_atom_beyond_those_A": 2.46, "Voronoi_volume_A3": 11.0, "Bader_charge_e": -0.8}, "over_the_lowest_form_eV": {"r²SCAN": 0.72}}, {"form": "D", "F": {"height_A": 1.13, "neighbours_A": {"Ta": [1.97, 1.97, 1.98]}, "next_atom_beyond_those_A": 2.31, "Voronoi_volume_A3": 10.0, "Bader_charge_e": -0.79}, "over_the_lowest_form_eV": {"r²SCAN": 1.38}}, {"form": "E", "F": {"height_A": 0.27, "neighbours_A": {"Ta": [2.03, 2.03, 2.06], "Rh": [2.05]}, "next_atom_beyond_those_A": 2.4, "Voronoi_volume_A3": 10.4, "Bader_charge_e": -0.8}, "over_the_lowest_form_eV": {"r²SCAN": 2.4}}, {"form": "F", "F": {"height_A": 0.29, "neighbours_A": {"Rh": [2.02], "Ta": [2.03, 2.04, 2.05]}, "next_atom_beyond_those_A": 2.4, "Voronoi_volume_A3": 10.5, "Bader_charge_e": -0.8}, "over_the_lowest_form_eV": {"r²SCAN": 2.57}}], "lowest_form_over_the_lowest_state_of_F_here_eV": {"r²SCAN": 0.0, "PBEsol": 0.0, "RPBE": 0.0}, "main_hops": [{"hop": 1, "between_forms": ["E", "C"], "atoms_that_move_A": [["F", 1.79]], "F_at_the_top": {"height_A": 0.48, "neighbours_A": {"Ta": [2.0, 2.01]}, "next_atom_beyond_those_A": 2.21, "Voronoi_volume_A3": 11.1, "Bader_charge_e": -0.81}, "top_over_its_two_ends_eV": {"r²SCAN": [0.56, 2.25]}, "top_over_the_lowest_form_eV": {"r²SCAN": 2.97}}, {"hop": 2, "between_forms": ["B", "F"], "atoms_that_move_A": [["F", 1.84]], "F_at_the_top": {"height_A": 0.39, "neighbours_A": {"Ta": [1.97, 1.99], "Rh": [2.01]}, "next_atom_beyond_those_A": 2.37, "Voronoi_volume_A3": 11.2, "Bader_charge_e": -0.8}, "top_over_its_two_ends_eV": {"r²SCAN": [2.37, 0.49]}, "top_over_the_lowest_form_eV": {"r²SCAN": 3.05}}, {"hop": 3, "between_forms": ["E", "D"], "atoms_that_move_A": [["F", 1.93]], "F_at_the_top": {"height_A": 0.44, "neighbours_A": {"Ta": [1.95, 1.97], "Rh": [2.03]}, "next_atom_beyond_those_A": 2.37, "Voronoi_volume_A3": 11.2, "Bader_charge_e": -0.8}, "top_over_its_two_ends_eV": {"r²SCAN": [0.73, 1.75]}, "top_over_the_lowest_form_eV": {"r²SCAN": 3.14}}, {"hop": 4, "between_forms": ["D", "F"], "atoms_that_move_A": [["F", 1.85]], "F_at_the_top": {"height_A": 0.52, "neighbours_A": {"Ta": [1.98, 1.99]}, "next_atom_beyond_those_A": 2.2, "Voronoi_volume_A3": 10.5, "Bader_charge_e": -0.81}, "top_over_its_two_ends_eV": {"r²SCAN": [1.86, 0.67]}, "top_over_the_lowest_form_eV": {"r²SCAN": 3.24}}], "lowest_route_along_[-101]": {"hops_in_a_repeat": 8, "repeat_A": {"[-101]": 5.38, "[1-21]": 9.31}, "highest_hop": 4, "migration_barrier_eV": {"r²SCAN": 3.24, "PBEsol": 3.08, "RPBE": 2.97}}, "lowest_route_along_[1-21]": {"hops_in_a_repeat": 8, "repeat_A": {"[-101]": 5.38, "[1-21]": 9.31}, "highest_hop": 4, "migration_barrier_eV": {"r²SCAN": 3.24, "PBEsol": 3.08, "RPBE": 2.97}}}], "result": {"in the perfect crystal": {"carried_in_r²SCAN_by": "F as an interstitial", "activation_energy_eV": {"r²SCAN": 2.46, "PBEsol": 2.47, "RPBE": 2.32}}, "along [-101]": {"carried_in_r²SCAN_by": "F as an interstitial", "activation_energy_eV": {"r²SCAN": 3.24, "PBEsol": 3.08, "RPBE": 2.97}}, "along [1-21]": {"carried_in_r²SCAN_by": "F as an interstitial", "activation_energy_eV": {"r²SCAN": 3.24, "PBEsol": 3.08, "RPBE": 2.97}}, "segregation_energy_eV_negative_if_bound": {"r²SCAN": -2.96, "PBEsol": -2.9, "RPBE": -2.72}, "easiest_top_over_the_lowest_state_in_the_perfect_crystal_eV": {"r²SCAN": 0.28, "PBEsol": 0.18, "RPBE": 0.25}, "easiest_direction_less_the_perfect_crystal_eV": {"r²SCAN": 0.78, "PBEsol": 0.61, "RPBE": 0.65}, "agreement": "The methods agree on the sign. In r²SCAN, PBEsol and RPBE the activation energy is higher along the interface. They span 0.17 eV, or 22% of the largest.", "with_the_segregation_energy_counted": {"about": "That difference plus the segregation energy is the change in the activation energy of the flux of F, while it's dilute and in equilibrium with the perfect crystal. A strongly bound one soon fills its sites, and then gains less.", "easiest_direction_less_the_perfect_crystal_eV": {"r²SCAN": -2.18, "PBEsol": -2.29, "RPBE": -2.07}, "agreement": "The methods agree on the sign. In r²SCAN, PBEsol and RPBE that flux has a lower activation energy along the interface. They span 0.22 eV, or 10% of the largest."}, "log10_rates": {"about": "The common logarithm of (kT/h) exp(−E/kT), per second, with that activation energy as E. The prefactor is assumed, and entropies and correlation are left out, so it may be off by a few powers of ten.", "at_100_C": {"easiest direction": {"r²SCAN": -30.9, "PBEsol": -28.7, "RPBE": -27.2, "spread": 3.7}, "perfect crystal": {"r²SCAN": -20.3, "PBEsol": -20.5, "RPBE": -18.4, "spread": 2.1}}, "at_400_C": {"easiest direction": {"r²SCAN": -11.1, "PBEsol": -9.9, "RPBE": -9.1, "spread": 2.0}, "perfect crystal": {"r²SCAN": -5.3, "PBEsol": -5.3, "RPBE": -4.2, "spread": 1.1}}}}, "structures": {"of": "F as an interstitial, at the interface, relaxed in r²SCAN", "cell_A": [[10.7495, 0.0, 0.0], [-5.3747, 9.3093, 0.0], [-5.3747, 3.1031, 24.1894]], "interface_at_z_A": 12.09, "symbols": "Rh Rh Rh Rh Rh Rh Rh Rh Rh Rh Rh Rh Rh Rh Rh Rh N N N N N N N N N N N N N Ta Ta Ta Ta Ta Ta Ta Ta Ta Ta Ta Ta Ta Rh Rh Rh Rh Rh Rh Rh Rh Rh Rh Rh Rh Rh Rh Rh Rh Rh Rh Rh Rh Rh Rh Rh Rh Rh Rh Rh Rh Rh Rh Rh Rh Rh Rh Rh Rh Rh Rh Rh Rh Rh Rh Rh Rh Rh Rh Rh Rh Rh Rh Rh Rh Rh Rh Rh Rh Rh Rh Rh Rh Rh Rh Rh Rh Rh Rh Rh Rh Rh Rh Rh Rh Rh Rh Rh Rh Rh Rh Rh Rh Ta Ta Ta Ta Ta Ta Ta Ta Ta Ta Ta Ta Ta N N N N N N N N N N N N N Ta Ta Ta Ta Ta Ta Ta Ta Ta Ta Ta Ta Ta N N N N N N N N N N N N N Ta Ta Ta Ta Ta Ta Ta Ta Ta Ta Ta Ta Ta F", "lowest_form_A": [[0.38, 0.38, 0.05], [-6.38, 5.85, 24.04], [-7.96, 8.1, 24.03], [-3.88, 7.31, 0.05], [3.0, 0.16, 0.05], [-3.61, 5.72, 24.09], [-5.05, 8.05, 24.04], [-6.5, 10.25, 24.09], [0.36, 3.27, 24.04], [-1.03, 5.54, 24.03], [-2.44, 8.08, 24.04], [-3.77, 10.33, 24.04], [3.1, 3.51, 24.03], [1.62, 5.72, 23.97], [0.14, 8.04, 24.04], [-1.14, 10.49, 24.09], [-4.19, 4.28, 20.4], [-6.25, 6.43, 20.37], [3.67, 3.55, 20.37], [2.47, 8.57, 20.37], [1.62, 5.72, 20.35], [0.8, 2.88, 20.37], [0.4, 10.71, 20.4], [-0.43, 7.85, 20.37], [-1.28, 5.03, 20.37], [-7.46, 11.48, 20.4], [-2.5, 10.01, 20.39], [-3.35, 7.15, 20.39], [-5.4, 9.31, 20.39], [-2.53, 3.9, 21.87], [-4.65, 5.93, 21.86], [5.28, 3.03, 21.87], [-6.62, 8.07, 21.86], [3.23, 5.2, 21.83], [-2.97, 11.68, 21.86], [-8.63, 10.22, 21.87], [1.27, 7.37, 21.83], [0.37, 4.59, 21.83], [-5.81, 11.04, 21.86], [-0.8, 9.49, 21.86], [-1.66, 6.72, 21.86], [-3.75, 8.82, 21.84], [-3.75, 8.82, 2.24], [0.29, 1.9, 2.17], [-1.1, 4.19, 2.13], [-2.46, 6.49, 2.17], [-1.02, 8.79, 2.17], [3.0, 1.8, 2.17], [1.64, 4.16, 2.11], [0.27, 6.48, 2.11], [1.67, 8.84, 2.13], [5.68, 1.82, 2.13], [4.31, 4.12, 2.13], [2.96, 6.51, 2.12], [4.33, 8.87, 2.17], [8.35, 1.88, 2.13], [6.96, 4.15, 2.13], [5.6, 6.47, 2.17], [-2.4, 8.04, 4.37], [1.63, 1.08, 4.37], [0.29, 3.42, 4.33], [-1.06, 5.73, 4.33], [0.3, 8.03, 4.33], [4.32, 1.05, 4.34], [2.96, 3.39, 4.33], [1.62, 5.72, 4.31], [2.97, 8.04, 4.33], [7.01, 1.06, 4.31], [5.64, 3.38, 4.31], [4.28, 5.71, 4.33], [-5.11, 8.04, 4.37], [-1.06, 1.08, 4.34], [-2.41, 3.41, 4.31], [-3.77, 5.72, 4.34], [-1.04, 7.28, 6.54], [-2.41, 9.61, 6.53], [1.61, 2.63, 6.54], [0.29, 4.95, 6.54], [1.62, 7.26, 6.54], [0.28, 9.6, 6.5], [4.29, 2.63, 6.5], [2.96, 4.95, 6.54], [4.3, 7.25, 6.54], [2.97, 9.57, 6.49], [7.0, 2.62, 6.47], [5.65, 4.94, 6.5], [-3.74, 7.27, 6.53], [-5.11, 9.59, 6.53], [-1.06, 2.62, 6.5], [-2.39, 4.96, 6.49], [0.28, 6.5, 8.76], [-1.09, 8.86, 8.72], [2.93, 1.86, 8.72], [1.62, 4.16, 8.76], [2.97, 6.5, 8.76], [1.59, 8.79, 8.68], [5.61, 1.87, 8.63], [4.3, 4.22, 8.68], [-5.05, 6.5, 8.72], [4.31, 8.79, 8.72], [8.33, 1.79, 8.63], [-3.7, 4.18, 8.63], [-2.38, 6.52, 8.72], [-3.75, 8.82, 8.7], [0.26, 1.8, 8.72], [-1.02, 4.15, 8.68], [1.62, 5.72, 11.11], [0.17, 8.03, 11.04], [-1.08, 10.51, 10.98], [3.07, 3.52, 11.07], [4.35, 5.82, 11.04], [2.81, 8.07, 11.07], [1.54, 10.36, 10.73], [5.68, 3.47, 10.73], [-3.63, 5.66, 10.98], [-5.06, 8.03, 10.99], [-6.55, 10.3, 10.98], [-2.35, 3.33, 10.73], [-1.0, 5.57, 11.07], [-2.41, 8.09, 10.99], [-3.78, 10.35, 10.99], [0.35, 3.3, 11.04], [-2.36, 4.08, 13.16], [-4.62, 5.93, 13.23], [5.04, 3.09, 13.16], [-6.55, 8.03, 13.22], [3.22, 5.23, 13.26], [2.34, 2.34, 13.22], [2.19, 9.98, 13.16], [1.25, 7.34, 13.26], [0.4, 4.59, 13.26], [-0.44, 1.71, 13.23], [-0.82, 9.51, 13.23], [-1.66, 6.79, 13.22], [-3.75, 8.82, 13.2], [-4.18, 4.36, 14.68], [4.5, 6.42, 14.72], [3.65, 3.57, 14.71], [2.47, 8.55, 14.71], [1.62, 5.72, 14.75], [0.8, 2.87, 14.72], [0.33, 10.68, 14.68], [-0.43, 7.86, 14.72], [-1.25, 5.04, 14.71], [-2.03, 2.12, 14.68], [-2.52, 10.01, 14.68], [-3.34, 7.16, 14.68], [-5.39, 9.3, 14.68], [-2.52, 3.81, 16.07], [-4.58, 5.96, 16.1], [5.35, 3.09, 16.07], [-6.64, 8.1, 16.1], [3.27, 5.24, 16.12], [2.44, 2.37, 16.11], [2.04, 10.26, 16.07], [1.21, 7.39, 16.12], [0.38, 4.53, 16.12], [-5.82, 10.97, 16.1], [-0.86, 9.54, 16.1], [-1.68, 6.68, 16.1], [-3.75, 8.82, 16.1], [-4.17, 4.28, 17.53], [-6.23, 6.43, 17.54], [3.7, 3.56, 17.54], [2.46, 8.59, 17.54], [1.62, 5.72, 17.55], [0.8, 2.85, 17.54], [0.39, 10.73, 17.53], [-0.44, 7.87, 17.54], [-1.28, 5.0, 17.54], [-7.48, 11.45, 17.53], [-2.51, 10.01, 17.54], [-3.34, 7.15, 17.54], [-5.4, 9.3, 17.54], [-2.52, 3.81, 18.97], [-4.59, 5.95, 18.98], [5.34, 3.08, 18.97], [-6.64, 8.11, 18.97], [3.28, 5.24, 18.97], [-2.92, 11.68, 18.97], [-8.7, 10.26, 18.97], [1.22, 7.39, 18.97], [0.38, 4.53, 18.97], [-5.82, 10.98, 18.98], [-0.85, 9.53, 18.98], [-1.69, 6.67, 18.97], [-3.75, 8.82, 18.98], [1.62, 11.92, 12.98]], "top_of_the_easiest_route_A": [[0.38, 0.38, 0.05], [-6.38, 5.85, 24.04], [-7.96, 8.1, 24.03], [-3.88, 7.31, 0.05], [3.0, 0.16, 0.05], [-3.61, 5.72, 24.09], [-5.05, 8.05, 24.04], [-6.5, 10.25, 24.09], [0.36, 3.27, 24.04], [-1.03, 5.54, 24.03], [-2.44, 8.08, 24.04], [-3.77, 10.33, 24.04], [3.1, 3.51, 24.03], [1.62, 5.72, 23.97], [0.14, 8.04, 24.04], [-1.14, 10.49, 24.09], [-4.19, 4.28, 20.4], [-6.25, 6.43, 20.37], [3.67, 3.55, 20.37], [2.47, 8.57, 20.37], [1.62, 5.72, 20.35], [0.8, 2.88, 20.37], [0.4, 10.71, 20.4], [-0.43, 7.85, 20.37], [-1.28, 5.03, 20.37], [-7.46, 11.48, 20.4], [-2.5, 10.01, 20.39], [-3.35, 7.15, 20.39], [-5.4, 9.31, 20.39], [-2.53, 3.9, 21.87], [-4.65, 5.93, 21.86], [5.28, 3.03, 21.87], [-6.62, 8.07, 21.86], [3.23, 5.2, 21.83], [-2.97, 11.68, 21.86], [-8.63, 10.22, 21.87], [1.27, 7.37, 21.83], [0.37, 4.59, 21.83], [-5.81, 11.04, 21.86], [-0.8, 9.49, 21.86], [-1.66, 6.72, 21.86], [-3.75, 8.82, 21.84], [-3.76, 8.85, 2.24], [0.28, 1.92, 2.16], [-1.11, 4.22, 2.12], [-2.47, 6.52, 2.16], [-1.02, 8.82, 2.17], [3.0, 1.82, 2.16], [1.63, 4.19, 2.12], [0.27, 6.51, 2.12], [1.66, 8.87, 2.13], [5.68, 1.85, 2.13], [4.3, 4.15, 2.12], [2.95, 6.53, 2.11], [4.32, 8.9, 2.16], [8.34, 1.9, 2.12], [6.95, 4.18, 2.12], [5.58, 6.5, 2.16], [-2.42, 8.08, 4.36], [1.61, 1.12, 4.36], [0.27, 3.46, 4.31], [-1.08, 5.77, 4.32], [0.29, 8.08, 4.33], [4.31, 1.1, 4.34], [2.95, 3.44, 4.33], [1.61, 5.77, 4.31], [2.96, 8.09, 4.32], [7.0, 1.1, 4.32], [5.63, 3.43, 4.31], [4.27, 5.76, 4.32], [-5.13, 8.09, 4.35], [-1.08, 1.12, 4.33], [-2.43, 3.46, 4.3], [-3.8, 5.77, 4.32], [-1.06, 7.34, 6.52], [-2.43, 9.67, 6.51], [1.59, 2.69, 6.51], [0.27, 5.01, 6.51], [1.61, 7.33, 6.54], [0.26, 9.67, 6.51], [4.28, 2.69, 6.5], [2.94, 5.02, 6.52], [4.28, 7.32, 6.53], [2.94, 9.64, 6.51], [6.97, 2.68, 6.47], [5.63, 5.01, 6.49], [-3.77, 7.33, 6.51], [-5.13, 9.65, 6.51], [-1.1, 2.67, 6.48], [-2.42, 5.01, 6.48], [0.26, 6.57, 8.73], [-1.11, 8.93, 8.7], [2.9, 1.92, 8.68], [1.62, 4.24, 8.71], [2.94, 6.58, 8.76], [1.56, 8.9, 8.73], [5.59, 1.96, 8.67], [4.3, 4.29, 8.67], [-5.08, 6.58, 8.73], [4.28, 8.88, 8.72], [8.29, 1.86, 8.65], [-3.75, 4.27, 8.63], [-2.4, 6.6, 8.68], [-3.78, 8.89, 8.68], [0.23, 1.86, 8.66], [-1.09, 4.23, 8.63], [1.6, 5.8, 11.1], [0.17, 8.12, 11.0], [-1.15, 10.56, 10.94], [3.09, 3.59, 10.94], [4.31, 5.96, 11.06], [2.79, 8.18, 11.05], [1.46, 10.51, 10.88], [5.69, 3.63, 10.84], [-3.66, 5.82, 10.94], [-5.1, 8.15, 10.98], [-6.57, 10.42, 11.03], [-2.44, 3.43, 10.76], [-1.06, 5.72, 10.97], [-2.42, 8.18, 10.99], [-3.81, 10.45, 10.93], [0.18, 3.48, 10.7], [-2.53, 3.85, 13.18], [-4.64, 5.9, 13.21], [5.39, 2.99, 13.2], [-6.58, 8.05, 13.22], [3.28, 5.19, 13.22], [2.73, 2.07, 13.18], [2.2, 10.19, 13.22], [1.29, 7.38, 13.24], [0.16, 4.78, 13.23], [-0.35, 1.7, 13.29], [-0.66, 9.45, 13.2], [-1.74, 6.78, 13.2], [-3.74, 8.79, 13.21], [-4.17, 4.26, 14.68], [4.5, 6.39, 14.7], [3.7, 3.51, 14.67], [2.5, 8.55, 14.71], [1.61, 5.69, 14.69], [0.75, 2.79, 14.84], [0.46, 10.67, 14.69], [-0.42, 7.85, 14.72], [-1.29, 5.04, 14.72], [-2.05, 2.12, 14.68], [-2.45, 9.97, 14.71], [-3.35, 7.13, 14.7], [-5.39, 9.29, 14.69], [-2.51, 3.8, 16.1], [-4.58, 5.93, 16.1], [5.36, 3.06, 16.09], [-6.63, 8.08, 16.1], [3.28, 5.2, 16.09], [2.46, 2.35, 16.1], [2.06, 10.23, 16.11], [1.23, 7.37, 16.11], [0.38, 4.5, 16.11], [-5.81, 10.95, 16.14], [-0.82, 9.51, 16.11], [-1.69, 6.67, 16.11], [-3.74, 8.8, 16.1], [-4.16, 4.27, 17.54], [-6.23, 6.41, 17.53], [3.7, 3.54, 17.53], [2.47, 8.57, 17.54], [1.63, 5.7, 17.53], [0.8, 2.84, 17.55], [0.4, 10.71, 17.54], [-0.44, 7.85, 17.54], [-1.28, 4.99, 17.54], [-7.47, 11.45, 17.55], [-2.5, 9.99, 17.54], [-3.34, 7.14, 17.54], [-5.39, 9.28, 17.55], [-2.52, 3.81, 18.98], [-4.58, 5.94, 18.98], [5.35, 3.08, 18.98], [-6.64, 8.1, 18.98], [3.28, 5.23, 18.96], [-2.92, 11.67, 18.97], [-8.7, 10.25, 18.98], [1.22, 7.38, 18.96], [0.38, 4.52, 18.96], [-5.81, 10.97, 18.99], [-0.85, 9.52, 18.98], [-1.69, 6.67, 18.98], [-3.75, 8.81, 18.98], [1.23, 3.24, 12.62]]}, "notes_on_the_results": {"doubts": ["For F in place of Rh, with one Rh vacancy, at the interface: in this narrow cell it can travel through its periodic image, by a closed row of displaced atoms or by leaving a part of itself behind, which is no lone defect's route. Such forms, and the hops whose proposed paths do so, were set aside. "]}, "run_times": ["search for forms and paths on the learned potential PET-MAD, 38 runs (107 to 188 atoms): 2 to 5,495 s each on 8 vCPUs (AMD EPYC, Intel Xeon).", "search for forms and paths on the learned potential PET-MAD, 3 runs (186 to 188 atoms): 1,474 to 6,469 s each on 16 vCPUs (Intel Xeon).", "force constants on the learned potential PET-MAD, from which DFT's optimiser starts, 30 runs (186 to 188 atoms): 51 to 681 s each on 8 vCPUs (AMD EPYC, AMD EPYC 9755, Intel Xeon).", "r²SCAN relaxations of forms, paths and saddles in the DFT code, 46 runs (186 to 188 atoms): 13 to 534 s each on one H100.", "r²SCAN single point, with a search for lower electronic states, in the DFT code, 27 runs (107 to 188 atoms): 44 to 167 s each on one H100.", "PBEsol stresses of the perfect crystal, for its lattice, in the DFT code (1 atoms): 6 s on 16 vCPUs (AMD EPYC).", "PBEsol single point, with a search for lower electronic states, in the DFT code, 12 runs (107 to 188 atoms): 22 to 62 s each on one H100.", "RPBE stresses of the perfect crystal, for its lattice, in the DFT code (1 atoms): 5 s on 16 vCPUs (AMD EPYC).", "RPBE single point, with a search for lower electronic states, in the DFT code, 12 runs (107 to 188 atoms): 24 to 68 s each on one H100.", "PBEsol single point, with a search for lower electronic states, in the DFT code (187 atoms): 4,535 s on 16 vCPUs (Intel Xeon).", "RPBE single point, with a search for lower electronic states, in the DFT code (187 atoms): 1,802 s on 16 vCPUs (Intel Xeon 6975P-C).", "r²SCAN relaxations of forms, paths and saddles in the DFT code, 6 runs (107 to 109 atoms): 191 to 1,202 s each on 8 vCPUs (AMD EPYC, Intel Xeon).", "r²SCAN single point, with a search for lower electronic states, in the DFT code (108 atoms): 765 s on 16 vCPUs (Intel Xeon)."]}